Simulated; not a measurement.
{"formula": "LaBi3Se6", "space_group": "P2_1/m", "property": "refractive index and optical absorption", "method": {"name": "r²SCAN+rVV10 by independent particles, moved to HSE06's gap, without excitons, local fields, phonons or spin–orbit coupling", "program": "dft", "known_error": "In our test on PbTe, whose gap spin–orbit coupling nearly closes, this method falsely made it a solar cell of 28% efficiency."}, "notes": ["If p, d or f levels of Bi form a band edge, spin–orbit coupling mixes them, which can brighten a weak or forbidden transition, though not one that parity forbids, and can shrink the spread between polarisations. r²SCAN+rVV10 misplaces the f levels of La, so the transitions from or to them are unreliable.", "The onsets share the error of HSE06's gap. In our tests on 56 compounds of Tl, Pb or Bi, HSE06 without spin–orbit coupling missed the measured gap by 0.5 eV on average, and was usually too wide.", "Coordinates of k are in the reciprocal axes of the conventional cell.", "The remaining notes are on the crystal's structure and ground state.", "Without spin–orbit coupling, the gap in r²SCAN+rVV10 of a compound of Pb, Bi or Po can be far wider than the real one, as it is in PbTe and Bi₂Te₃.", "With spin–orbit coupling a gap in r²SCAN+rVV10 is usually too narrow, so it needn't be nearer the real one than the gap without."], "caution": "Some of these results are doubtful; see the notes after them.", "structure": {"cell": {"a": 12.213, "b": 4.164, "c": 12.117, "beta": 108.36}, "sites": [["La", "2e", 0.1918, 0.25, 0.0419], ["Bi", "2e", 0.3385, 0.25, 0.4434], ["Bi", "2e", 0.5978, 0.25, 0.1505], ["Bi", "2e", 0.9711, 0.25, 0.6905], ["Se", "2e", 0.1193, 0.25, 0.4758], ["Se", "2e", 0.2439, 0.25, 0.8015], ["Se", "2e", 0.5723, 0.25, 0.3958], ["Se", "2e", 0.6065, 0.25, 0.9229], ["Se", "2e", 0.7701, 0.25, 0.7508], ["Se", "2e", 0.9669, 0.25, 0.1111]], "relaxed_in": "r²SCAN+rVV10", "starting_structure": "a calculated one from the Alexandria database"}, "values": {"refractive_index_at_long_wavelengths": 3.41, "electronic_permittivity": 11.7, "refractive_index_at_589_nm": 4.31, "refractive_index_at_589_nm_by_polarisation": {"at 42° from c": 4.23, "along b": 4.25, "at 23° from a": 4.45}, "birefringence_at_long_wavelengths": 0.105, "birefringence_at_589_nm": 0.224, "abbe_number": null, "onset_of_direct_absorption_at_1_per_μm_eV": 1.79, "onset_above_band_gap_eV": 0.22, "onset_of_direct_absorption_at_10_per_μm_eV": 2.32, "direct_absorption_at_589_nm_per_μm": 4.4, "efficiency_of_an_ideal_solar_cell_0.5_μm_thick_by_direct_absorption_percent": 23.8}, "ground_state": {"method": "r²SCAN+rVV10", "program": "dft", "energy_above_hull_meV_per_atom": 3, "magnetic_order": "none"}, "notes_on_the_results": {"notes": ["Spin–orbit coupling takes much of HSE06's gap, so this spectrum, which lacks it, may be far from the real one.", "Every transition is moved up by 0.28 eV, which makes the least direct gap 1.62 eV, as in HSE06. The band gap in HSE06 is 1.57 eV, and without phonons nothing is absorbed between the two.", "The transition across r²SCAN+rVV10's least direct gap, at the zone-boundary point k = (0, 0, 0.5), is weak: its Kane energy 2|p|²/m is 0.24 eV, as a mean over polarisations. The first transition at that point whose mean Kane energy is 1 eV or more lies 0.53 eV higher.", "Some polarisation reaches 1 per μm at 1.78 eV, and at 1.91 eV all of them do, a spread of 0.13 eV. The first polarisation lies nearly perpendicular to the bc plane and the last nearly perpendicular to the ab plane, 73° apart.", "Up to 9 eV, the mean ε₂, smoothed by 0.1 eV, has a peak of 21 at 3.8 eV.", "Light of 589 nm lies above the direct gap, so the index there is the real part of a complex one, which we haven't tested and which can change fast with the wavelength. The mean index rises by 0.6460 from 656 to 486 nm, for an Abbe number of 5.1, which doesn't count, since the crystal absorbs at or near those wavelengths.", "Sunlight (AM1.5G) offers 26.4 mA/cm² above the band gap of 1.57 eV, of which a film 500 nm thick on a mirror, with no reflection at its front, absorbs 20.4. With only the radiative loss of a perfect absorber with that gap, a film's efficiency would be 23.8%.", "Spin–orbit coupling, which is left out, narrows the least direct gap by 0.61 eV, and may move the onsets by as much. The absorption at 589 nm could then be much stronger. A solar cell's efficiency could be far from this one.", "The remaining notes are on the crystal's structure and ground state.", "The ground state's band edges weren't searched for again with spin–orbit coupling, so its gap with that may be too wide."]}, "run_times": {"this_property": ["HSE06 single point with band energies (20 atoms, 36 k-points, bands at 6 k-points): 54 s on 32 vCPUs (AMD EPYC).", "r²SCAN+rVV10 single point with independent-particle optics (20 atoms, 36 k-points, 279 bands, k·p interpolation between the k-points): 52 s on 16 vCPUs (AMD EPYC).", "r²SCAN+rVV10 single point with independent-particle optics (20 atoms, 36 k-points, 1 k-point for the optics, 56 empty bands): 29 s on 16 vCPUs (AMD EPYC).", "Together these used 50 vCPU-minutes."]}}